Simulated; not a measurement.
{"formula": "YCuSe2", "space_group": "C2/m", "property": "surface energy and band edges", "of": {"face": "(1 0 0)", "termination": "Cu, with Se at 0.71 Å beneath it as cut"}, "method": {"name": "r²SCAN on a slab, with HSE06 for the band edges that are marked so", "program": "dft", "known_error": "In our tests on ten faces, ionisation energies were on average 0.4 eV off in HSE06 and 0.8 in r²SCAN, and up to 1.1 and 1.7 too low (MgO), and seven faces' affinities 0.3 and 0.4 eV off on average, and up to 0.9 and 1.2; the surface energy is untested."}, "notes": ["The cut breaks 6.9 Cu–Se (2.46 Å) bonds per nm², besides 3.5 Cu–Cu (2.76 Å) contacts, for the two new faces together.", "The slab is bare and stoichiometric. A learned potential (PET-OMat) chose its cut and starting positions, from which r²SCAN relaxed it, with its middle held. A reconstruction may have been missed.", "The remaining notes are on the crystal's structure and ground state.", "r²SCAN puts Cu's and Ag's filled d levels too high, so such a compound's gap is typically 0.6 to 1.1 eV too narrow, and can close."], "structure": {"cell": {"a": 14.556, "b": 4.07, "c": 7.088, "beta": 117.98}, "sites": [["Y", "4i", 0.2496, 0, 0.255], ["Cu", "4i", 0.0642, 0, 0.4056], ["Se", "4i", 0.1267, 0, 0.7954], ["Se", "4i", 0.3805, 0, 0.7058]], "relaxed_in": "r²SCAN", "starting_structure": "a guess, made by putting other elements into another crystal's structure, and relaxing or resizing it with learned potentials", "slab": {"atoms": 24, "thickness_A": 19.3, "surface_cell": {"a": 4.07, "b": 7.09, "gamma": 90.0}}}, "values": {"surface_energy_J_per_m2": 0.26, "ionisation_energy_eV": 5.24, "electron_affinity_eV": 3.83, "ionisation_energy_hse06_eV": 5.64, "electron_affinity_hse06_eV": 3.67, "gap_at_face_eV": 1.41, "tensile_surface_stress_averaged_over_directions_N_per_m": -0.1, "outer_atoms_move_out_from_slab_middle_A": {"Cu": -0.44}}, "ground_state": {"method": "r²SCAN", "program": "dft", "energy_above_hull_meV_per_atom": 3, "magnetic_order": "none"}, "run_times": {"this_property": ["The learned potential PET-OMat, first guess at the structure, which DFT may not use (8 atoms): 14 s on 4 vCPUs (Intel Xeon).", "The learned potential PET-OMat, screening and relaxations of candidate slabs, 3 runs (at most 128 atoms): from 27 s (1 face) to 2.7 min (15 faces) on 16 vCPUs (AMD EPYC), summing to 3.7 min.", "r²SCAN relaxation in a fixed cell, 6 runs (cell with vacuum): from 11 s (16 atoms, 12 k-points, 4 steps) to 31 s (40 atoms, 8 k-points, 5 steps) on 16 vCPUs, summing to 1.7 min.", "r²SCAN single point, 11 runs: from 11 s (8 atoms, 70 k-points) to 43 s (24 atoms, 10 k-points, cell with vacuum) on 4 vCPUs (AMD EPYC), summing to 3.9 min.", "r²SCAN single point (40 atoms, 10 k-points, cell with vacuum): 20 s on 16 vCPUs (AMD EPYC).", "r²SCAN single point with band energies, 3 runs (cell with vacuum): from 25 s (24 atoms, 15 k-points, bands at 26 k-points) to 49 s (40 atoms, 10 k-points, bands at 24 k-points) on 16 vCPUs, summing to 1.8 min.", "r²SCAN single point with band energies, 2 runs (8 atoms, bands at 1 k-point): 8 s (45 k-points) and 12 s (108 k-points) on 4 vCPUs (AMD EPYC).", "HSE06 single point with band energies (8 atoms, 108 k-points, bands at 2 k-points): 28 s on 16 vCPUs (Intel Xeon).", "HSE06 single point, 3 runs (cell with vacuum): from 21 s (16 atoms, 6 k-points) to 39 s (24 atoms, 3 k-points) on 16 vCPUs, summing to 87 s.", "Together these used 2.8 vCPU-hours.", "These runs were for 3 cuts of its faces together."]}}